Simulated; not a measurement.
{"formula": "GaCrMoO6", "space_group": "P4_2nm", "property": "effective masses", "method": {"name": "r²SCAN+U without spin–orbit coupling or phonons, as the bare bands' conductivity masses, averaged over each edge's carriers at 300 K", "program": "The DFT code and BoltzTraP2 26.3.1"}, "notes": ["A carrier's mass is the harmonic mean over directions.", "The distance to the next band is the least at one k-point, among the states within 0.1 eV of the edge.", "The moments are held in their order, which a real crystal may have lost at 300 K. Another order, even of nearly the same energy, can halve or double a heavy mass.", "These masses can depend strongly on the U, and with the same U two codes differed by a quarter in one of our tests. Real carriers in such a crystal may hop as small polarons, which are left out.", "The remaining notes are on the crystal's structure and ground state.", "In our tests on oxides, the gap in r²SCAN with a U missed measured ones by 0.5 eV on average, and was about as often too wide as too narrow.", "r²SCAN+U can choose the wrong magnetic order, or give one to a crystal that really has none."], "caution": "Some of these results are doubtful; see the notes after them.", "structure": {"cell": {"a": 4.579, "c": 8.869}, "sites": [["Ga", "2a", 0, 0, 0], ["Cr", "2a", 0, 0, 0.3293], ["Mo", "2a", 0, 0, 0.6635], ["O", "4c", 0.1948, 0.1948, 0.8256], ["O", "4c", 0.1956, 0.1956, 0.5043], ["O", "4c", 0.2001, 0.2001, 0.1641]], "relaxed_in": "r²SCAN+U (U = 1 eV on Cr and 2.7 eV on Mo)", "starting_structure": "a calculated one from the Alexandria database"}, "values": {"electron_mass_mₑ": 2.8, "electron_masses_by_direction_mₑ": {"in the ab plane": 3.2, "along c": 2.2}, "electron_density_of_states_mass_mₑ": 5.4, "effective_density_of_conduction_states_at_300_K_per_cm3": 3.1e+20, "distance_to_the_next_conduction_band_of_its_spin_eV": 0.01, "hole_mass_mₑ": 5.6, "hole_masses_by_direction_mₑ": {"in the ab plane": 4.2, "along c": 17}, "hole_density_of_states_mass_mₑ": 10, "effective_density_of_valence_states_at_300_K_per_cm3": 8.5e+20, "distance_to_the_next_valence_band_of_its_spin_eV": 0.0}, "ground_state": {"method": "r²SCAN+U", "program": "dft", "energy_above_hull_meV_per_atom": 45, "magnetic_order": "antiferromagnetic"}, "notes_on_the_results": {"notes": ["The magnetic cell is twice as large as the crystal's primitive cell. That folds the bands, so the next band can be the same one, brought from another wavevector."], "on_the_method": {"known_error": "We have no test on magnets or on bands as narrow as its holes', whose masses depend strongly on the functional and the U, and whose real carriers often hop as small polarons."}}, "run_times": {"this_property": ["r²SCAN+U single point with band energies, 5 runs (36 atoms, 128 k-points, spin-polarised): from 39 s (bands at 20 k-points) to 4.6 min (bands at 320 k-points) on 16 vCPUs (AMD EPYC), summing to 14 min.", "BoltzTraP2, band interpolation and Boltzmann transport (36 atoms, 22 bands, 222 irreducible k-points): 7 s on 4 vCPUs (Intel Xeon).", "Together these used 3.8 vCPU-hours."]}}